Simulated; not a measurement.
{"formula": "CaNiRuAs2", "space_group": "I-4m2", "property": "relaxed structure and formation energy", "method": {"name": "r²SCAN", "program": "dft", "known_error": "On magnetic metals in our tests, it missed measured formation enthalpies by 0.08 eV per atom and volumes by 2% on average. Its competing phases and elements may have used any of our builds. Put on one zero, their energies agreed within 0.13 meV per atom in nine of ten, but about one magnetic run in fifty ended in another state."}, "notes": ["A learned potential took the relaxation's first steps, and DFT finished it. No distortion of lower symmetry was looked for, except any that an order of spins or orbitals brings, so the crystal may be unstable against one.", "The hull is built from a list of measured and predicted phases of these elements, in the same method. Most of those were relaxed by a learned potential and then loosely by DFT, which in a few left the potential's cell as it was.", "In our tests the cohesive energies of 22 transition metals missed by 0.4 eV per atom on average, and a compound carries its elements' errors in proportion.", "The states at the Fermi level are averaged over about 0.1 eV.", "Our list of phases has no other structure of this formula, so none was compared."], "caution": "Some of these results are doubtful; see the notes after them.", "values": {"formation_energy_eV_per_atom": -0.66, "energy_above_hull_meV_per_atom": 70, "cohesive_energy_eV_per_atom": 4.41, "band_gap_eV": 0.0, "states_at_fermi_level_per_eV_per_atom": 0.58, "unenhanced_sommerfeld_coefficient_mJ_per_K2_per_mol_of_atoms": 1.36, "density_g_per_cm3": 6.49, "volume_Å3_per_atom": 17.88, "magnetic_order": "ferromagnetic", "kind_of_order_is_decided_in_this_method": false, "net_moment_μB_per_formula_unit": 0.38, "dimensions_of_bonding": 3, "is_polar": false, "nearest_neighbours_Å": {"Ni–As": 2.39, "Ru–As": 2.39, "Ca–As": 3.17}, "neighbours": {"Ca": "8 As at 3.17 Å [distorted CaAs₈ cube]", "Ni": "4 As at 2.39 Å and 4 Ru at 2.77 Å [NiAs₄ tetrahedron]", "Ru": "4 As at 2.39 Å and 4 Ni at 2.77 Å [RuAs₄ tetrahedron]", "As": "2 Ni at 2.39 Å, 2 Ru at 2.39 Å and 4 Ca at 3.17 Å"}, "shortest_distances_of_other_pairs_Å": {"Ca–Ni": 3.5, "Ca–Ru": 3.5, "Ca–Ca": 3.92, "Ni–Ni": 3.92, "Ru–Ru": 3.92}, "lowest_mixture_of_other_formulas": [{"formula": "CaNi2As2", "space_group": "I4/mmm", "share_of_atoms": 0.5, "formation_energy_eV_per_atom": -0.726, "structure_is_from": "the Materials Project"}, {"formula": "CaRu2As2", "space_group": "I4/mmm", "share_of_atoms": 0.5, "formation_energy_eV_per_atom": -0.736, "structure_is_from": "the Materials Project"}], "energy_above_that_mixture_meV_per_atom": 70}, "structure": {"cell": {"a": 3.924, "c": 11.61}, "sites": [["Ca", "2a", 0, 0, 0], ["Ni", "2c", 0, 0.5, 0.25], ["Ru", "2d", 0, 0.5, 0.75], ["As", "4e", 0, 0, 0.3675]], "relaxed_in": "r²SCAN", "before_relaxation": {"source": "a calculated one from the Alexandria database", "space_group": "I-4m2", "cell": {"a": 3.955, "c": 11.673}, "sites": [["Ca", "2a", 0, 0, 0], ["Ni", "2c", 0, 0.5, 0.25], ["Ru", "2d", 0, 0.5, 0.75], ["As", "4e", 0, 0, 0.3688]]}}, "notes_on_the_results": {"notes": ["Through its 8 As, Ca shares faces with 4 Ca, edges with 4 Ca, 4 Ni and 4 Ru, and corners with 8 Ni and 8 Ru. Through its 4 As, Ni shares edges with 4 Ca and 4 Ru, and corners with 8 Ca and 4 Ni (Ni–As–Ni 110°). Through its 4 As, Ru shares edges with 4 Ca and 4 Ni, and corners with 8 Ca and 4 Ru (Ru–As–Ru 110°).", "The formation energy is relative to fcc Ca, ferromagnetic fcc Ni, hcp Ru and black As (not its usual form).", "The magnetic order is undecided, since the lowest states are too close to rank with confidence. DFT often gives a metal weak moments that the real one lacks, so this one's may not be real."]}, "run_times": {"relaxation_and_ground_state": ["The learned potential PET-OMat, first guess at the structure, which DFT may not use (5 atoms): 8 s on 4 vCPUs (AMD EPYC).", "r²SCAN single point, 9 runs: from 6 s (5 atoms, 100 k-points, spin-polarised) to 35 s (10 atoms, 486 k-points, spin-polarised) on 4 vCPUs (AMD EPYC), summing to 2.7 min.", "r²SCAN single point (10 atoms, 288 k-points, spin-polarised, light settings): 20 s on 16 vCPUs (AMD EPYC).", "r²SCAN relaxation (5 atoms, 400 k-points, spin-polarised, 5 steps): 17 s on 4 vCPUs (AMD EPYC).", "r²SCAN single point with band energies (5 atoms, 972 k-points, bands at 210 k-points, spin-polarised): 18 s on 16 vCPUs (AMD EPYC).", "Together these used 23 vCPU-minutes."]}}